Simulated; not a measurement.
{"formula": "Au7P10I", "space_group": "P-31m", "property": "Bader charges", "method": {"name": "r²SCAN, with Bader's analysis of the density", "program": "our DFT code", "known_error": "In our tests on over 100 crystals, our DFT code's and VASP's mean charges of an element differed by 0.01 e in the median, and by about 0.3 e at most, in perchlorates, where our DFT code's match a calculation with all the electrons."}, "notes": ["Sites are numbered by element in the order of the structure's list, and are given only where an element's atoms differ by 0.05 e or more.", "A Bader charge is not an oxidation state: in a salt it's usually smaller, and in an alloy it also counts how the atoms share the space.", "Our own script averages the atoms' charges, and gives any maximum of the density on a bond between two like atoms of a non-metal or metalloid to those atoms.", "The values leave out spin–orbit coupling.", "The remaining notes are on the crystal's structure and ground state.", "With spin–orbit coupling a gap in r²SCAN is usually too narrow, so it needn't be nearer the real one than the gap without."], "caution": "The crystal's structure or ground state is in some doubt; see the notes after the results.", "structure": {"cell": {"a": 6.236, "c": 11.148}, "sites": [["Au", "2c", "1/3", "2/3", 0], ["Au", "2e", 0, 0, 0.2782], ["Au", "3g", 0.5, 0, 0.5], ["P", "4h", "1/3", "2/3", 0.2079], ["P", "6k", 0.375, 0, 0.301], ["I", "1a", 0, 0, 0]], "relaxed_in": "r²SCAN", "starting_structure": "a measured one from the Crystallography Open Database"}, "values": {"mean_charges_e": {"Au": -0.07, "P": 0.09, "I": -0.36}, "charges_of_unlike_sites_e": {"Au1": -0.02, "Au2": -0.13, "Au3": -0.06}, "mean_basin_volumes_Å3": {"Au": 24.6, "P": 16.6, "I": 37.4}}, "ground_state": {"method": "r²SCAN", "program": "our DFT code", "energy_above_hull_meV_per_atom": 0, "magnetic_order": "none"}, "notes_on_the_results": {"notes": ["The remaining notes are on the crystal's structure and ground state.", "In our tests on compounds of Rh, Ir, Pd, Pt or Au with oxygen or a halogen, so narrow a gap in r²SCAN was typically 45 to 65% narrower than HSE06's, which may itself be too wide."]}, "run_times": {"this_property": ["Our DFT code, r²SCAN single point with Bader charges (18 atoms, 144 k-points): 33 s on 4 vCPUs (AMD EPYC)."]}}